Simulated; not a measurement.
{"reaction": "PMe2(NiPr2) → PMe2 + NiPr2", "what": "Loss of NiPr2 from (diisopropylamino)dimethylphosphine as a radical, in the gas", "ligands": {"Me": "methyl", "NiPr2": "diisopropylamido"}, "about": "Each species is calculated as one uncharged molecule in vacuum, in its lowest form found, whatever its form in a real solid, liquid or vapour. Molecules are chosen to fill series, and some have never been made.", "series": ["Loss of NiPr2 from MMe2(NiPr2) as a radical, in the gas", "Loss of X from PMe2X as a radical, in the gas", "Loss of NiPr2 from P(NiPr2)Z2 as a radical, in the gas"], "method": {"program": "The DFT code, in Gaussian basis sets, with all electrons and scalar relativity (X2C).", "structures": "Shapes, conformers and spins were searched with the learned potential OrbMol-v2. The lowest few of each spin were then relaxed in PBE0-D3(BJ), which also gave the harmonic vibrations. That used x2c-TZVPPall on C and H, and the energies' basis on other atoms.", "energies": "Single points on those structures, each with a search for lower electronic states, in x2c-TZVPPall (quadruple zeta from K on) with added diffuse functions, and with no counterpoise correction. Open shells are unrestricted, and so is a singlet where that lowers it. Each species has the spin that is lowest in ωB97M-V, which is the main method. ωB97M(2) is a double hybrid.", "CCSD(T)": "On restricted Hartree–Fock orbitals, in x2c-TZVPPall, plus MP2's change on going to x2c-QZVPPall with added diffuse functions. Hf to Hg instead have cc-pwCVTZ-PP and cc-pwCVQZ-PP, with core potentials. The valence is correlated, with any shells just under it, and the rest is frozen. It isn't extrapolated to a complete basis.", "thermal_terms": "An ideal gas at 1 bar, of rigid rotors with PBE0-D3(BJ)'s unscaled harmonic vibrations. The entropy of modes under about 100 cm⁻¹ is damped by Grimme's formula. Only one conformer counts, so entropies and free energies of floppy molecules are rough. All the methods share these terms, and the spin–orbit shift.", "charges_and_bond_orders": "Intrinsic charges and spin populations come from the DFT code's own form of intrinsic atomic orbitals, and bond orders are Wiberg–Mayer indices in similar orbitals.", "spin_orbit_coupling": "Only degenerate radicals' first-order lowering is counted, from their PBE0 orbitals, or for a free atom from the DFT code's built-in PBE atom."}, "check_against_measurements": "This reaction counts as unchecked, as the check had too few cases like it. On 36 measured main-group bond enthalpies (nearly all to H, halogens or alkyls, and none of them to Ga or In), ωB97M-V is off by a mean of 10 kJ/mol (3.1%), and passes the marks that were set beforehand.", "check_of_the_search": "Of 139 random reactions that were searched again, with 2.5 times the effort and other random starts, 0 of 263 species and 2 of 32 saddles came out over 4 kJ/mol lower. The largest fall in a barrier was 41 kJ/mol (13%). The reaction enthalpies moved by a mean of 0.1 kJ/mol (0.04%). That leaves out 1 whose repeat hadn't ended.", "products_less_reactants": {"enthalpy_at_298_K_kJ_per_mol": {"ωB97M-V": 291.4, "PBE0-D3(BJ)": 272.2, "r²SCAN-D4": 251.6, "ωB97M(2)": 293.3, "CCSD(T)": 285.5}, "agreement": "The 5 values agree on its sign. They span 42 kJ/mol, or 14% of ωB97M-V's.", "its_parts_kJ_per_mol": {"ωB97M-V electronic energy": 304.3, "spin–orbit shift": 0.0, "PBE0-D3(BJ) zero-point energy": -15.5, "heating to 298 K": 2.6}, "PBE0-D3(BJ)_entropy_at_298_K_J_per_mol_K": 204, "ωB97M-V_Gibbs_energy_at_1_bar_kJ_per_mol": {"298 K": 231, "500 K": 189, "700 K": 148}, "D3(BJ)_dispersion's_part_of_PBE0's_value_kJ_per_mol": 26.3}, "the_broken_bond_in_PBE0-D3(BJ)": {"ligand": "NiPr2", "distances_Å": {"P–N": 1.692}, "bond_order": 0.94, "relaxed_force_constant_N_per_m": 413, "ligand's_intrinsic_charge_e": -0.27, "ligand's_Bader_charge_e": -0.71, "electronic_energy_to_part_the_unrelaxed_fragments_kJ_per_mol": 305, "their_relaxation_afterwards_kJ_per_mol": {"the rest": -1, "the ligand": -20}}, "ceilings_on_the_rate": {"method": "A rough ceiling, as no path was searched: the equilibrium constant, times the rate at which the two products would rejoin if every collision of hard spheres 5 Å across did so, and at most kT/h. A barrier to rejoining, a change of spin or the need to line up makes the real rate lower, perhaps by powers of ten. It's the forward rate alone, in the high-pressure limit, so a small molecule at a reactor's pressure can be far slower, and a surface far faster. The rates aren't checked against measurements, and an error of 10 kJ/mol changes one 8-fold at 300 °C. The methods share their entropies, whose error can be tenfold too, and isn't in the spread.", "200 °C": {"log10_of_the_rate_per_s": {"ωB97M-V": -11.7, "PBE0-D3(BJ)": -9.6, "r²SCAN-D4": -7.3, "ωB97M(2)": -11.9, "CCSD(T)": -11.0}, "spread_across_methods_in_powers_of_ten": 4.6, "in_ωB97M-V": {"set_by": "the products' parting", "ΔH_kJ_per_mol": 290, "log10_of_the_prefactor_of_exp(−ΔH/RT)_per_s": 20.4}}, "300 °C": {"log10_of_the_rate_per_s": {"ωB97M-V": -6.1, "PBE0-D3(BJ)": -4.3, "r²SCAN-D4": -2.5, "ωB97M(2)": -6.3, "CCSD(T)": -5.6}, "spread_across_methods_in_powers_of_ten": 3.8, "in_ωB97M-V": {"set_by": "the products' parting", "ΔH_kJ_per_mol": 289, "log10_of_the_prefactor_of_exp(−ΔH/RT)_per_s": 20.3}}, "400 °C": {"log10_of_the_rate_per_s": {"ωB97M-V": -2.2, "PBE0-D3(BJ)": -0.7, "r²SCAN-D4": 0.9, "ωB97M(2)": -2.3, "CCSD(T)": -1.7}, "spread_across_methods_in_powers_of_ten": 3.2, "in_ωB97M-V": {"set_by": "the products' parting", "ΔH_kJ_per_mol": 288, "log10_of_the_prefactor_of_exp(−ΔH/RT)_per_s": 20.2}}}, "species": [{"species": "PMe2(NiPr2)", "name": "(diisopropylamino)dimethylphosphine", "formula": "C8H20NP", "spin": "singlet", "starts_relaxed": {"by the learned potential": 32, "by DFT, until clearly higher": 1}, "in_PBE0-D3(BJ)": {"bonds_to_the_centre": [{"ligand": "Me", "count": 2, "distances_Å": {"P–C": 1.84}, "bond_order": 0.94, "relaxed_force_constant_N_per_m": 277, "ligand's_intrinsic_charge_e": -0.21}, {"ligand": "NiPr2", "count": 1, "distances_Å": {"P–N": 1.692}, "bond_order": 0.94, "relaxed_force_constant_N_per_m": 413, "ligand's_intrinsic_charge_e": -0.27}], "angles_degrees": {"C–P–C": [98], "C–P–N": [104]}, "centre's_charge_e": {"intrinsic": 0.7, "Bader": 1.79}, "dipole_moment_D": 1.43, "highest_filled_level_eV": -6.06, "orbital_gap_eV": 5.85, "zero_point_energy_kJ_per_mol": 711.2, "entropy_at_298_K_J_per_mol_K": 479, "strongest_harmonic_infrared_bands_[cm⁻¹,km/mol]": [[1236, 104], [1389, 48], [3039, 75], [3122, 166], [3131, 77]], "atoms_Å": "P 0.000 0.000 0.000; C 0.039 -1.128 1.454; H -0.705 -1.927 1.404; H -0.148 -0.540 2.356; H 1.032 -1.570 1.538; C -1.785 0.443 0.052; H -1.972 1.031 0.954; H -2.026 1.064 -0.812; H -2.449 -0.425 0.064; C 0.908 0.546 -3.048; C 1.132 -0.784 -2.341; C 2.544 -0.879 -1.779; N 0.114 -1.047 -1.324; C -0.744 -2.208 -1.504; C -1.613 -2.102 -2.752; C 0.035 -3.519 -1.476; H -0.088 0.584 -3.493; H 1.647 0.698 -3.838; H 0.997 1.370 -2.337; H 1.023 -1.575 -3.088; H 2.713 -1.855 -1.320; H 3.289 -0.733 -2.565; H 2.700 -0.112 -1.017; H -1.421 -2.222 -0.646; H -2.207 -1.187 -2.730; H -1.008 -2.090 -3.661; H -2.293 -2.954 -2.822; H -0.644 -4.372 -1.544; H 0.606 -3.606 -0.551; H 0.733 -3.587 -2.313"}}, {"species": "PMe2", "name": "dimethylphosphorus", "formula": "C2H6P", "spin": "doublet", "⟨S²⟩_in_ωB97M-V": 0.753, "starts_relaxed": {"by the learned potential": 16, "by DFT, until clearly higher": 1}, "in_PBE0-D3(BJ)": {"bonds_to_the_centre": [{"ligand": "Me", "count": 2, "distances_Å": {"P–C": 1.839}, "bond_order": 1.02, "relaxed_force_constant_N_per_m": 285, "ligand's_intrinsic_charge_e": -0.17}], "angles_degrees": {"C–P–C": [98]}, "centre's_charge_e": {"intrinsic": 0.34, "Bader": 1.01}, "centre's_intrinsic_spin_population": 0.97, "dipole_moment_D": 1.52, "highest_filled_level_eV": -5.94, "orbital_gap_eV": 3.81, "zero_point_energy_kJ_per_mol": 193.1, "entropy_at_298_K_J_per_mol_K": 293, "strongest_harmonic_infrared_bands_[cm⁻¹,km/mol]": [[718, 21], [967, 27], [1459, 22], [3030, 22], [3103, 15]], "atoms_Å": "P 0.000 0.000 0.000; C 0.549 -0.385 -1.713; H -0.306 -0.633 -2.349; H 1.062 0.476 -2.142; H 1.233 -1.237 -1.720; C -0.792 -1.613 0.393; H -1.197 -1.593 1.405; H -0.068 -2.429 0.323; H -1.608 -1.826 -0.304"}}, {"species": "NiPr2", "name": "diisopropylaminyl radical", "formula": "C6H14N", "smiles": "CC(C)[N]C(C)C", "spin": "doublet", "⟨S²⟩_in_ωB97M-V": 0.754}], "run_times": ["search over shapes, conformers and spins, with the learned potential OrbMol-v2, 3 runs (9 to 30 atoms): 14 to 150 s each on 4 vCPUs (AMD EPYC).", "PBE0-D3(BJ) relaxations and vibrations, in the DFT code (30 atoms): 114 s on 16 vCPUs (AMD EPYC).", "single points in four functionals, with PBE0's charges and bond orders, in the DFT code (30 atoms): 124 s on 16 vCPUs (AMD EPYC).", "PBE0-D3(BJ) relaxations and vibrations, in the DFT code (9 atoms): 53 s on 4 vCPUs (AMD EPYC).", "single points in four functionals, with PBE0's charges and bond orders, in the DFT code (9 atoms): 57 s on 4 vCPUs (AMD EPYC).", "PBE0-D3(BJ) relaxations and vibrations, in the DFT code (21 atoms): 71 s on 8 vCPUs (AMD EPYC).", "single points in four functionals, with PBE0's charges and bond orders, in the DFT code (21 atoms): 65 s on 8 vCPUs (AMD EPYC).", "CCSD(T) in a triple-zeta basis, and MP2 in a quadruple-zeta one, in the DFT code (30 atoms): 33 s on one H200.", "CCSD(T) in a triple-zeta basis, and MP2 in a quadruple-zeta one, in the DFT code (9 atoms): 36 s on 8 vCPUs (AMD EPYC).", "CCSD(T) in a triple-zeta basis, and MP2 in a quadruple-zeta one, in the DFT code, in which at least one calculation stopped for want of memory (21 atoms): 104 s on 16 vCPUs (AMD EPYC).", "CCSD(T) in a triple-zeta basis, and MP2 in a quadruple-zeta one, in the DFT code (21 atoms): 586 s on 32 vCPUs (AMD EPYC).", "PBE0-D3(BJ) single points of the two unrelaxed fragments, in the DFT code (21 atoms): 10 s on 8 vCPUs (AMD EPYC)."]}